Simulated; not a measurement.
{"formula": "BiPO4", "space_group": "P3_121", "property": "dielectric response", "method": {"name": "r²SCAN perturbation theory, at 0 K", "program": "dft", "known_error": "In our tests of r²SCAN on salts of Pb or Bi, without spin–orbit coupling, the static permittivity was typically 17% from the measured one and up to 68% (12 crystals), and no electronic permittivity under 10 was compared with a measurement."}, "notes": ["The indices and the reflectance, at normal incidence, hold well below the gap and above the vibrations, and the polarisability is by Clausius and Mossotti's relation. A single permittivity is a mean over directions, and the single index and the reflectance follow from the mean electronic permittivity. The principal indices are listed lowest first, and the birefringence is their spread.", "Tensors have x along a and y in the plane of a and b, and a Born tensor is that of the atom at its site's listed position, with a row for each direction of the field. An element's sites are numbered in the structure's order.", "The listed frequencies are harmonic, at Γ and transverse, with each degenerate set given once. Stability away from Γ wasn't calculated.", "The static permittivity is for a cell that keeps its shape, so it leaves out any part from a piezoelectric strain.", "The remaining notes are on the crystal's structure and ground state.", "A real form can lie above another if it is made at high pressure or temperature. DFT can also misrank two forms, as r²SCAN puts rutile above anatase, and hcp Co above bcc.", "With spin–orbit coupling a gap in r²SCAN is usually too narrow, so it needn't be nearer the real one than the gap without."], "caution": "The crystal's structure or ground state is in some doubt; see the notes after the results.", "values": {"static_permittivity": 20.8, "electronic_permittivity": 3.41, "ionic_permittivity": 17.4, "refractive_index": 1.85, "principal_refractive_indices": [1.815, 1.815, 1.905], "birefringence": 0.09, "reflectance_below_the_gap": 0.088, "electronic_polarisability_Å3_per_formula_unit": 9.74, "static_permittivity_tensor": [[21.4, 0, 0], [0, 21.4, 0], [0, 0, 19.8]], "electronic_permittivity_tensor": [[3.29, 0, 0], [0, 3.29, 0], [0, 0, 3.63]], "born_charges_e": [{"site": "Bi", "mean": 4.66, "tensor": [[3.51, 0, 0], [0, 5.66, 0.1], [0, 0.06, 4.8]]}, {"site": "P", "mean": 3.92, "tensor": [[2.98, 0, 0], [0, 3.94, 0.55], [0, -0.38, 4.85]]}, {"site": "O1", "mean": -2.16, "tensor": [[-1.23, -0.84, 0.1], [-0.6, -2.33, -0.33], [-0.03, -0.41, -2.91]]}, {"site": "O2", "mean": -2.13, "tensor": [[-3.6, -0.2, 0.66], [-0.21, -0.88, 0.17], [0.65, -0.03, -1.91]]}], "infrared_active_frequencies_cm-1": [68, 76, 89, 102, 111, 139, 148, 159, 182, 190, 215, 246, 252, 371, 469, 525, 547, 572, 588, 590, 963, 974, 991, 997, 1019, 1073], "permittivity_that_each_adds": [1.71, 1.08, 0.52, 7.56, 0.1, 2.18, 0.7, 0.0, 0.04, 1.42, 0.0, 0.19, 0.88, 0.02, 0.01, 0.09, 0.01, 0.01, 0.17, 0.0, 0.03, 0.44, 0.01, 0.0, 0.25, 0.03], "other_optical_frequencies_cm-1": [83, 118, 206, 390, 441, 553, 963, 989], "highest_polar_longitudinal_frequency_cm-1": 1136}, "measured": ["Measured on BiPO4 (P21/c): highest zone-centre phonon 1076 cm⁻¹ (FTIR of powder)."], "structure": {"cell": {"a": 7.004, "c": 6.473}, "sites": [["Bi", "3a", 0.4847, 0, "1/3"], ["P", "3b", 0.4388, 0, "5/6"], ["O", "6c", 0.1231, 0.6237, 0.3268], ["O", "6c", 0.158, 0.3931, 0.0382]], "relaxed_in": "r²SCAN", "starting_structure": "a calculated one from the Materials Project"}, "ground_state": {"method": "r²SCAN", "program": "dft", "energy_above_hull_meV_per_atom": 10, "magnetic_order": "none"}, "notes_on_the_results": {"notes": ["Of the 17.4 that the ions add to the mean permittivity, 7.56 comes from the vibration at 102 cm⁻¹ (kinetic energy 56% O, 30% Bi and 14% P), 2.18 from that at 139 cm⁻¹ (50% O and 44% Bi) and 1.71 from that at 68 cm⁻¹ (84% Bi and 14% O). The polar vibrations' mean frequency, weighted by what each adds and taken over inverse squares, is 106 cm⁻¹.", "The lowest optical vibration's kinetic energy is 84% Bi and 14% O, and the highest one's 60% O and 40% P.", "The remaining notes are on the crystal's structure and ground state.", "The crystal lies 10 meV per atom above another structure of this formula, one from the Materials Project in space group P2_1/c.", "Without spin–orbit coupling, a wide gap in r²SCAN of an oxide of Bi is typically within about 10% of the measured edge of absorption."]}, "run_times": {"this_property": ["r²SCAN DFPT Γ-point phonons, permittivity and Born charges with their ground state (18 atoms, 48 k-points, further k-points of its own for the field's response): 47 s on 16 vCPUs (AMD EPYC)."]}}